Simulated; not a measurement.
{"formula": "LaCu5Al7", "space_group": "Imm2", "property": "relaxed structure and formation energy", "method": {"name": "r²SCAN", "program": "dft", "known_error": "On alloys and other crystals with few anions or none in our tests, it missed measured formation enthalpies by 0.05 eV per atom and volumes by 1.5% on average. Its competing phases and elements may have used any of our builds. Put on one zero, their energies agreed within 0.13 meV per atom in nine of ten, but about one magnetic run in fifty ended in another state."}, "notes": ["A learned potential took the relaxation's first steps, and DFT finished it. No distortion of lower symmetry was looked for, except any that an order of spins or orbitals brings, so the crystal may be unstable against one.", "The hull is built from a list of measured and predicted phases of these elements, in the same method. Most of those were relaxed by a learned potential and then loosely by DFT, which in a few left the potential's cell as it was.", "In our tests the cohesive energies of 22 transition metals missed by 0.4 eV per atom on average, and a compound carries its elements' errors in proportion.", "The states at the Fermi level are averaged over about 0.1 eV.", "A label such as Cu1 counts that element's sites, in the structure's order.", "The formation energy is relative to double hcp La, fcc Cu and fcc Al.", "Our list of phases has no other structure of this formula, so none was compared."], "values": {"formation_energy_eV_per_atom": -0.353, "energy_above_hull_meV_per_atom": 12, "cohesive_energy_eV_per_atom": 4.09, "band_gap_eV": 0.0, "states_at_fermi_level_per_eV_per_atom": 0.25, "unenhanced_sommerfeld_coefficient_mJ_per_K2_per_mol_of_atoms": 0.58, "density_g_per_cm3": 5.44, "volume_Å3_per_atom": 15.15, "magnetic_order": "none", "dimensions_of_bonding": 3, "is_polar": true, "nearest_neighbours_Å": {"Cu–Al": 2.52, "Cu–Cu": 2.54, "Al–Al": 2.63, "La–Al": 3.04}, "neighbours": {"La": "10 Al at 3.04 to 3.25 Å and 10 Cu (2 at 3.25, 4 at 3.35 and 4 at 3.36 Å)", "Cu1": "4 Cu at 2.57 Å, 6 Al (2 at 2.63 and 4 at 2.75 Å) and 2 La at 3.25 Å [distorted icosahedron]", "Cu2": "7 Al at 2.52 to 2.74 Å, 3 Cu (1 at 2.54, 1 at 2.56 and 1 at 2.57 Å) and 2 La at 3.35 and 3.36 Å [icosahedron]", "Al1": "9 Al (5 at 2.63 to 2.79 and 4 at 3.19 Å), 4 Cu at 2.69 Å and 1 La at 3.08 Å", "Al2": "7 Al (1 at 2.63, 2 at 2.85 and 4 at 3.13 Å), 6 Cu (4 at 2.70 and 2 at 2.75 Å) and 1 La at 3.04 Å", "Al3": "4 Cu at 2.54 Å, 6 Al (2 at 2.76, 2 at 2.78 and 2 at 2.81 Å) and 2 La at 3.25 Å [distorted icosahedron]", "Al4": "5 Cu (2 at 2.52, 2 at 2.58 and 1 at 2.75 Å), 5 Al (1 at 2.79, 3 at 2.81 and 1 at 2.85 Å) and 2 La at 3.19 Å [distorted icosahedron]", "Al5": "5 Cu (2 at 2.62, 1 at 2.63 and 2 at 2.74 Å), 8 Al at 2.64 to 3.19 Å and 1 La at 3.09 Å"}, "lowest_mixture_of_other_formulas": [{"formula": "LaCu6Al5", "space_group": "Fddd", "share_of_atoms": 0.462, "formation_energy_eV_per_atom": -0.406, "structure_is_by_analogy": true}, {"formula": "LaCu2Al5", "space_group": "Immm", "share_of_atoms": 0.308, "formation_energy_eV_per_atom": -0.417, "structure_is_from": "Alexandria"}, {"formula": "CuAl2", "space_group": "Fm-3m", "share_of_atoms": 0.231, "formation_energy_eV_per_atom": -0.211, "structure_is_from": "the Materials Project"}], "energy_above_that_mixture_meV_per_atom": 12}, "structure": {"cell": {"a": 5.104, "b": 8.823, "c": 8.744}, "sites": [["La", "2a", 0, 0, 0], ["Cu", "2b", 0, 0.5, 0.2707], ["Cu", "8e", 0.2488, 0.2518, 0.7503], ["Al", "2a", 0, 0, 0.3522], ["Al", "2a", 0, 0, 0.6527], ["Al", "2b", 0, 0.5, 0.7307], ["Al", "4d", 0, 0.2825, 0.4956], ["Al", "4d", 0, 0.3505, 0.0099]], "relaxed_in": "r²SCAN", "before_relaxation": {"source": "a calculated one from the Alexandria database", "space_group": "Imm2", "cell": {"a": 5.129, "b": 8.931, "c": 8.796}, "sites": [["La", "2a", 0, 0, 0], ["Cu", "2b", 0, 0.5, 0.2712], ["Cu", "8e", 0.2487, 0.2522, 0.7494], ["Al", "2a", 0, 0, 0.3521], ["Al", "2a", 0, 0, 0.6527], ["Al", "2b", 0, 0.5, 0.7287], ["Al", "4d", 0, 0.2848, 0.4947], ["Al", "4d", 0, 0.3503, 0.0091]]}}, "notes_on_the_results": {"notes": ["The relaxed crystal is itself among the listed phases, one built by analogy with a form of YCu₅Al₇.", "No lower state came from starting with parallel spins."]}, "run_times": {"relaxation_and_ground_state": ["The learned potential PET-MAD, first guess at the structure, which DFT may not use (13 atoms): 11 s on 4 vCPUs (Intel Xeon).", "r²SCAN single point, 4 runs (13 atoms): from 14 s (160 k-points, light settings) to 29 s (160 k-points, spin-polarised, light settings) on 4 vCPUs (AMD EPYC), summing to 83 s.", "r²SCAN single point (13 atoms, 500 k-points): 14 s on 16 vCPUs (AMD EPYC).", "r²SCAN relaxation, 2 runs (13 atoms, 4 steps): 11 s (180 k-points) and 19 s (500 k-points) on 16 vCPUs (AMD EPYC).", "r²SCAN single point with band energies (13 atoms, 256 k-points, bands at 228 k-points): 21 s on 16 vCPUs (AMD EPYC).", "Together these used 24 vCPU-minutes."]}}